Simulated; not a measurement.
{"formula": "Zr2RhAl3", "space_group": "R-3m", "property": "Bader charges", "method": {"name": "r²SCAN, with Bader's analysis of the density", "program": "our DFT code", "known_error": "In our tests on over 100 crystals, our DFT code's and VASP's mean charges of an element differed by 0.01 e in the median, and by about 0.3 e at most, in perchlorates, where our DFT code's match a calculation with all the electrons."}, "notes": ["A Bader charge is not an oxidation state: in a salt it's usually smaller, and in an alloy it also counts how the atoms share the space.", "Our own script averages the atoms' charges, and gives any maximum of the density on a bond between two like atoms of a non-metal or metalloid to those atoms.", "Electrons between the atoms, as in an electride, count as an atom's unless the density has a maximum there."], "values": {"mean_charges_e": {"Zr": 1.21, "Rh": -3.23, "Al": 0.27}, "mean_basin_volumes_Å3": {"Zr": 16.1, "Rh": 28.4, "Al": 13.9}}, "structure": {"cell": {"a": 5.302, "c": 12.621}, "sites": [["Zr", "6c", 0, 0, 0.372], ["Rh", "3a", 0, 0, 0], ["Al", "9d", 0.5, 0, 0.5]], "relaxed_in": "r²SCAN", "starting_structure": "a calculated one, made by putting other elements into a structure from the Materials Project or the Crystallography Open Database and relaxing it with the learned potential PET-OMat"}, "ground_state": {"method": "r²SCAN", "program": "our DFT code", "energy_above_hull_meV_per_atom": 8, "magnetic_order": "none"}, "notes_on_the_results": {"notes": ["The remaining notes are on the crystal's structure and ground state.", "The crystal lies 8 meV per atom above another structure of this formula, one from Alexandria in space group P6_3/mmc."]}, "run_times": {"this_property": ["Our DFT code, r²SCAN single point with Bader charges (6 atoms, 1,024 k-points): 17 s on 4 vCPUs (AMD EPYC)."]}}